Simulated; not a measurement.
{"what": "the N 1s, Al 2p, Ti 2p and O 1s XPS lines at a defect", "defect": "interstitial N", "place": "in the electrode's outer plane at interface 1", "stack": "amorphous HfO₂ between Ti₃AlC(001) electrodes", "series": ["XPS lines: Interstitials at interface 1, in a stack of amorphous HfO₂ between Ti₃AlC(001) electrodes, by the element", "XPS lines: Interstitial N at the interface, for amorphous HfO₂ between electrodes, by the electrode"], "model": "The clean cell has 285 atoms and an area of 139 Å², with sides of 11.8 and 11.8 Å. It repeats the electrode and the oxide with no vacuum, so it's a shorted capacitor with two interfaces, whose outer planes of metal are 18.5 Å apart. The electrode is 5 atomic planes of cubic antiperovskite Ti₃AlC(001), ending in its planes of Ti and Al, as a stand-in for TiAlC. It has r²SCAN's lattice. The oxide has its exact formula, with no further oxygen for the electrode. So thin a glass lies partly in layers along the electrodes. The learned potential PET-MAD melted the oxide and cooled it over 19 ps to its bulk's density, with springs that kept the electrode whole and the layers from mixing. r²SCAN took the lowest of 3 such stacks, tried 14 local disturbances on it (none of the last round lowered it by over 0.06 eV), and relaxed its atoms and period. It is one model, and a real interface has many structures. A barrier comes from a straight line through the oxide's inner potentials, extended towards the metal, though in a glass they can bend. ", "method": "XPS binding energies by ΔSCF in VASP 6.6.1, with plane waves to 420 eV and PAW potentials, in the meta-GGA r²SCAN, the meta-GGA LAK and the GGA PBEsol, each self-consistent. A binding energy is the total energy with one core electron taken from one atom, less the ground state's, with the atoms held. The valence electrons relax about the hole. The hole is spherical and has no spin, and the other core electrons are frozen, so there are no multiplets, spin–orbit splittings, satellites or widths. The structures were relaxed beforehand in our DFT code's r²SCAN. The runs have the one k-point (¼, ¼, 0), 0.2 eV of Gaussian smearing and no spin. The electron goes to the Fermi level, so the cell stays neutral. The hole's periodic images are removed by this study's own model of a Gaussian charge between grounded plates, with the oxide's calculated optical permittivity. The metal's electrons screen the hole, partly on its own atom, whose gain is counted in the bands within about 1 eV of the Fermi level. Holes are made only in the metal and within about 5.5 Å of it, since in so small a cell a further one and its images can pull the oxide's conduction band down to the Fermi level. The defect has the lowest form that a search found near its site, from starts that were built by rule or proposed by learned potentials. It's named as it was built, and its bonds show what it became. Only a few of the added and near atoms have a hole. Most near ones were picked for a bond to an added atom or for the largest change of their potential in our DFT code, so they aren't typical. The Fermi level sets its charge. Its own images are removed by that model too, with the static permittivity and a charge that is fitted to the far atoms' levels. The PAW files are Al_GW, C, Hf_sv_GW, N, O and Ti_sv. Where mixing didn't settle, a run went on by direct minimisation, and any error from FEXCP is that first try's.", "known_errors": "Against measurements, this study's HSE06 values (r²SCAN's at metals) were off on average by 0.32 eV (28.4%) in 55 shifts of atoms at interfaces or defects (with the right sign in 50 of the 51 of 0.3 eV or more), 0.33 eV (12.1%) in 16 shifts between layers (with the right sign in 16 of the 16 of 0.3 eV or more) and 0.42 eV (42% of a typical shift of 1 eV) in 38 lines counted from another element's or from a metal's Fermi level. Our marks are 25% with nine right signs in ten for each of the first two groups, and 0.5 eV for the third. By those, the first misses. Without GeO₂'s values, whose miss led us to change Ge's PAW file, the first group was 0.29 eV (26.6%) off, and the first misses. 49 more measured values have no calculated one. A measured peak's assignment to a bonding is itself often inferred, and some were measured on another shell, as Ga's and Ge's 3d. Of the shifts in the first two groups, O's 12 were 0.50 eV (32.1%) off. As a test of the frozen core, HSE06's shifts between gas molecules were set against all-electron ΔSCF in PySCF: N 1s was, on average over 5 shifts, 0.07 eV (2%) off; Al 2p was, on average over 2 shifts, 0.15 eV (12%) off; Ti 2p was, in one shift, 0.29 eV (7%) too large; O 1s was, on average over 15 shifts, 0.02 eV (1%) off. The oxide's binding energies include this model's interface dipole, and are probably too high: against 18 measurements, such stacks' barriers for electrons in our DFT code's HSE06 were 0.8 eV off on average (25%) with oxidised interfaces and 1.3 eV (42%) with stoichiometric ones, mostly too low. In r²SCAN, in two stacks on Ru, a 4 × 4 mesh of k-points lowered the metal's line by 0.12 to 0.13 eV, which can be most of a metal atom's shift, and six of the oxide's by up to 0.06 eV (6% of a shift of 1 eV). In four stacks, twice the area moved eight of the oxide's lines by −0.07 to +0.12 eV. It raised most those whose hole draws part of an electron into the oxide, as happens where the barrier is low. ", "notes": ["With spin, our DFT code's r²SCAN gives some of the clean stack's atoms moments of up to 0.6 μB, which these runs lack."], "conventions": "A shift is positive where the binding energy is higher, and counts from a layer's mean line in the clean stack: Al 2p and Ti 2p from that of the electrode and O 1s from that of the amorphous HfO₂. A mean line is that of the layer's regular inner atoms, with their mean initial state and the mean screening of up to three of them. In the oxide they are those 3 to 5.5 Å from the metal, which screens them more than it would a thick film, and so unevenly that this zero is uncertain by a few tenths of an eV. A shift's initial-state part is that of the core's Kohn–Sham level in the ground state, and its final-state part is the rest, which comes from how the hole is screened. Each binding energy is calculated as a difference from the same line in a gas, and put on an absolute scale by the measured N 1s at 405.56 eV in NH₃ (as given in Huang, J. Chem. Theory Comput., 20, 7990, 2024), Al 2p at 79.33 eV in Al(C₅H₇O₂)₃ (as given in Schaaf, Lawrence Berkeley Laboratory preprint LBL-4176, 1975, on an old scale that is probably about 0.2 eV low), Ti 2p₃/₂ at 465.4 eV in TiCl₄ (as given in Kahk, Faraday Discuss., 236, 364, 2022) and O 1s at 539.9 eV in H₂O (as given in Huang, J. Chem. Theory Comput., 20, 7990, 2024). A shift uses no measured value. Bader charges are our DFT code's, in r²SCAN, without the hole. Atoms keep their numbers in the clean stack. A depth counts from the plane that divides two layers, which an interface's own atoms can lie on either side of. Added atoms follow the last. A change is an atom's binding energy with the defect, less its own in the clean stack. Places in Å count from the defect's centre, with z across the layers.", "mean_lines_of_the_clean_stack": [{"line": "Ti 2p", "layer": "electrode", "inner_atoms": 17, "of_which_a_hole_counts_in_the_mean": 1, "shift_eV": "the zero", "Ti 2p₃/₂ binding energy from the Fermi level, eV": {"r²SCAN": 454.23, "LAK": 454.17, "PBEsol": 454.62}, "standard_deviation_of_their_initial_state_shifts_in_PBEsol_eV": 0.08}, {"line": "Al 2p", "layer": "electrode", "inner_atoms": 8, "of_which_a_hole_counts_in_the_mean": 1, "shift_eV": "the zero", "Al 2p binding energy from the Fermi level, eV": {"r²SCAN": 72.15, "LAK": 72.19, "PBEsol": 72.46}, "standard_deviation_of_their_initial_state_shifts_in_PBEsol_eV": 0.05}, {"line": "O 1s", "layer": "amorphous HfO₂", "inner_atoms": 40, "of_which_a_hole_counts_in_the_mean": 3, "shift_eV": "the zero", "O 1s binding energy from the Fermi level, eV": {"r²SCAN": 531.42, "LAK": 531.39, "PBEsol": 531.46}, "standard_deviation_of_their_initial_state_shifts_in_PBEsol_eV": 0.31, "part of the line that is screening by the other layers, in the continuum model, eV": -0.3}], "the_same_atoms_in_the_clean_stack": [{"atom": "Al93", "place": "in the electrode's outer plane at interface 1", "bonds_angstrom": {"Ti95": 2.645, "Ti86": 2.756, "Ti75": 2.766, "Ti67": 2.783, "Ti92": 2.793, "Ti57": 2.833, "Ti81": 2.887, "Ti78": 2.915}, "bader_charge": -1.15, "Al 2p shift, eV": {"r²SCAN": -0.4, "LAK": -0.45, "PBEsol": -0.33}, "parts_of_PBEsol's_shift_eV": {"initial_state": -0.18, "final_state": -0.15}, "Al 2p binding energy from the Fermi level, eV": {"r²SCAN": 71.75, "LAK": 71.74, "PBEsol": 72.13}}, {"atom": "Ti81", "place": "in the electrode's outer plane at interface 1", "bonds_angstrom": {"O145": 1.984, "C58": 2.115, "Al87": 2.848, "Al93": 2.887, "Al85": 3.083, "Al83": 3.091}, "bader_charge": 1.18, "Ti 2p shift, eV": {"r²SCAN": 0.36, "LAK": 0.37, "PBEsol": 0.34}, "parts_of_PBEsol's_shift_eV": {"initial_state": 0.51, "final_state": -0.17}, "Ti 2p₃/₂ binding energy from the Fermi level, eV": {"r²SCAN": 454.58, "LAK": 454.54, "PBEsol": 454.96}}, {"atom": "O254", "place": "1.9 Å into the amorphous HfO₂ from the electrode's outer plane at interface 1", "bonds_angstrom": {"Ti92": 1.95, "Hf265": 2.067, "Hf252": 2.119, "Hf207": 2.516}, "bader_charge": -1.38, "O 1s shift, eV": {"r²SCAN": -0.01, "LAK": -0.04, "PBEsol": 0.01}, "parts_of_PBEsol's_shift_eV": {"initial_state": 0.22, "final_state": -0.21}, "O 1s binding energy from the Fermi level, eV": {"r²SCAN": 531.42, "LAK": 531.35, "PBEsol": 531.48}, "its_gain_of_electrons_with_the_hole_in_r²SCAN": 0.0}], "with_the_defect": [{"place": "0.3 Å outside the electrode's outer plane at interface 1", "new_bonds_angstrom": {"Ti57–N286": 2.34, "Ti81–N286": 2.01, "Al83–N286": 2.09, "Ti92–N286": 2.06, "Al93–N286": 2.07, "Hf207–N286": 2.34}, "atoms_with_a_hole": [{"atom": "N286", "which": "added", "place": "0.3 Å outside the electrode's outer plane at interface 1", "bonds_angstrom": {"Ti81": 2.009, "Ti92": 2.055, "Al93": 2.066, "Al83": 2.086, "Ti57": 2.336, "Hf207": 2.341}, "bader_charge": -2.14, "N 1s binding energy from the Fermi level, eV": {"r²SCAN": 397.17, "LAK": 397.04, "PBEsol": 397.42}}, {"atom": "Al93", "which": "bonded to the added N", "place": "in the electrode's outer plane at interface 1", "bonds_angstrom": {"N286": 2.066, "Ti95": 2.648, "Ti86": 2.77, "Ti75": 2.791, "Ti67": 2.825, "Ti78": 3.002}, "bader_charge": -0.44, "Al 2p shift, eV": {"r²SCAN": 0.1, "LAK": 0.03, "PBEsol": 0.09}, "parts_of_PBEsol's_shift_eV": {"initial_state": 0.12, "final_state": -0.03}, "Al 2p binding energy from the Fermi level, eV": {"r²SCAN": 72.25, "LAK": 72.22, "PBEsol": 72.55}, "change_eV": {"r²SCAN": 0.5, "LAK": 0.48, "PBEsol": 0.42}, "parts_of_PBEsol's_change_eV": {"initial_state": 0.3, "final_state": 0.12}}, {"atom": "Ti81", "which": "bonded to the added N", "place": "in the electrode's outer plane at interface 1", "bonds_angstrom": {"N286": 2.009, "O145": 2.011, "C58": 2.084, "Al87": 2.891, "Al85": 3.114}, "bader_charge": 1.46, "Ti 2p shift, eV": {"r²SCAN": 0.61, "LAK": 0.62, "PBEsol": 0.56}, "parts_of_PBEsol's_shift_eV": {"initial_state": 0.61, "final_state": -0.05}, "Ti 2p₃/₂ binding energy from the Fermi level, eV": {"r²SCAN": 454.83, "LAK": 454.79, "PBEsol": 455.17}, "change_eV": {"r²SCAN": 0.25, "LAK": 0.25, "PBEsol": 0.22}, "parts_of_PBEsol's_change_eV": {"initial_state": 0.1, "final_state": 0.12}}, {"atom": "O254", "which": "2.8 Å from the defect's centre", "place": "1.9 Å into the amorphous HfO₂ from the electrode's outer plane at interface 1", "bonds_angstrom": {"Ti92": 1.948, "Hf265": 2.029, "Hf252": 2.087, "Hf207": 2.703}, "bader_charge": -1.36, "O 1s shift, eV": {"r²SCAN": -0.23, "LAK": -0.25, "PBEsol": -0.21}, "parts_of_PBEsol's_shift_eV": {"initial_state": -0.05, "final_state": -0.16}, "O 1s binding energy from the Fermi level, eV": {"r²SCAN": 531.2, "LAK": 531.15, "PBEsol": 531.25}, "its_gain_of_electrons_with_the_hole_in_r²SCAN": 0.0, "change_eV": {"r²SCAN": -0.22, "LAK": -0.21, "PBEsol": -0.23}, "parts_of_PBEsol's_change_eV": {"initial_state": -0.27, "final_state": 0.04}}], "near_atoms_angstrom": {"N286": [0.0, 0.0, 0.0], "Ti81": [-1.32, -1.49, -0.26], "Ti92": [1.49, 1.38, -0.32], "Al93": [1.48, -1.36, -0.47], "Al83": [-1.34, 1.57, -0.27], "Ti57": [-0.01, 0.11, -2.33], "Hf207": [-0.46, 0.02, 2.29], "O152": [-1.13, 1.97, 1.56], "O254": [1.49, 1.76, 1.6], "O145": [-1.54, -1.69, 1.73], "O230": [1.43, -0.82, 2.4], "C58": [-1.42, -1.42, -2.34], "C76": [1.55, 1.52, -2.37], "Ti63": [-2.96, -0.01, -2.17], "Ti67": [0.08, -2.9, -2.38], "Ti60": [0.17, 3.08, -2.2], "Ti75": [3.02, 0.03, -2.35]}, "PBEsol's initial-state changes of the near atoms' lines, with no hole, eV": {"Ti81 2p": 0.1, "Ti92 2p": 0.0, "Al93 2p": 0.3, "Al83 2p": 0.24, "Ti57 2p": 0.02, "Hf207 4f": 0.1, "O152 1s": -0.06, "O254 1s": -0.27, "O145 1s": -0.05, "O230 1s": 0.02, "C58 1s": 0.0, "C76 1s": 0.01, "Ti63 2p": -0.05, "Ti67 2p": -0.06, "Ti60 2p": -0.06, "Ti75 2p": -0.03}}], "agreement_of_the_functionals_on_the_changes": {"margin": 0.1, "all methods": {"on_each_atom's_sign": {"agree": 3, "disagree": 0}, "on_each_pair's_order": {"agree": 3, "disagree": 0}}, "LAK against r²SCAN": {"on_each_atom's_sign": {"agree": 3, "disagree": 0}, "on_each_pair's_order": {"agree": 3, "disagree": 0}, "mean_difference": -0.00333, "mean_absolute_difference_as_percent_of_the_mean_size": 3.1, "mean_absolute_difference_in_changes_between_atoms_as_percent_of_their_mean_size": 4.2}, "PBEsol against r²SCAN": {"on_each_atom's_sign": {"agree": 3, "disagree": 0}, "on_each_pair's_order": {"agree": 3, "disagree": 0}, "mean_difference": -0.04, "mean_absolute_difference_as_percent_of_the_mean_size": 12.4, "mean_absolute_difference_in_changes_between_atoms_as_percent_of_their_mean_size": 9.7}}, "median minutes for one hole on 32 CPUs, with each functional starting from the last one's orbitals": {"PBEsol": 17.6, "r²SCAN": 13.2, "LAK": 11.3}, "run_times": ["single points of the ground state in VASP, in PBEsol, then r²SCAN, then LAK, 2 runs (285 to 286 atoms): 3,419 to 4,732 s each on 32 vCPUs (AMD EPYC).", "single points with a core hole in VASP, in PBEsol, then r²SCAN, then LAK, 12 runs (285 to 286 atoms): 1,966 to 5,830 s each on 32 vCPUs (AMD EPYC, Intel Xeon)."]}